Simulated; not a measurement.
{"formula": "MnNi4Pt", "space_group": "Cmmm", "property": "optical response and colour of a metal", "method": {"name": "r²SCAN", "program": "dft", "known_error": "In our tests on 21 metals, its reflectance near 633 nm missed the measured one by 4 percentage points in the median, but by 19 to 28 in copper, TiN and AuAl₂, and in an earlier test by 38 in VN."}, "notes": ["The spectrum is that of independent particles, without local fields or spin–orbit coupling. The free electrons' damping isn't calculated, but taken as 0.1 eV. The transitions between bands are smeared by 0.1 eV, and their lifetimes, which would smooth peaks and dips, are left out.", "A reflectance is a flat surface's at normal incidence, and the colour is that of its mirror reflection in daylight. They and ε are means over polarisations. The film is free-standing and has that mean ε, and the sunlight is AM1.5G. The sphere is far smaller than the wavelength, and a value for a range is a mean over photon energy.", "These are the figures of the magnetic order that is given, and can change much with that order. The plasma energy and colour can be far off if the moments are false.", "The lowest plasmon is taken as the first energy at which ε₁ rises through zero with an ε₂ under 2, or under 5 if that zero is sharp.", "The remaining notes are on the crystal's structure and ground state.", "r²SCAN can give a metal moments that are too large, or that the real one lacks, and can choose the wrong order."], "structure": {"cell": {"a": 3.64, "b": 10.742, "c": 3.654}, "sites": [["Mn", "2a", 0, 0, 0], ["Ni", "4i", 0, 0.3275, 0], ["Ni", "4j", 0, 0.1745, 0.5], ["Pt", "2c", 0.5, 0, 0.5]], "relaxed_in": "r²SCAN", "starting_structure": "a calculated one from the Alexandria database"}, "values": {"unscreened_plasma_energy_of_free_electrons_eV": 5.53, "polarisation_of_plasmon_and_onset": "none, as they are those of the mean ε", "lowest_plasmon_eV": null, "interband_onset_eV": null, "reflectance_percent": {"450 nm": 57, "550 nm": 63, "633 nm": 66, "650 nm": 66}, "permittivity_at_633_nm": {"ε1": -11, "ε2": 27}, "interband_ε2": {"0.5 eV": 55, "0.75 eV": 43, "1 eV": 37, "1.25 eV": 38, "1.5 eV": 31, "2 eV": 25, "3 eV": 15, "5 eV": 5.6}, "plasmonic_quality_−ε1/ε2_at_633_nm": 0.41, "colour_CIELAB": {"L*": 83, "a*": 2, "b*": 5, "C*": 5}, "sunlight_absorbed_by_an_opaque_piece_percent": 34, "daylight_through_a_10_nm_film_percent": 20, "width_of_hyperbolic_range_eV": 0.0, "absorption_of_a_small_sphere_in_water_um2_per_um3": {"400 to 700 nm": 14, "700 to 1350 nm": 4.0}, "mean_interband_ε2_from_800_to_2500_nm": 40}, "ground_state": {"method": "r²SCAN", "program": "dft", "energy_above_hull_meV_per_atom": 39, "magnetic_order": "ferromagnetic"}, "notes_on_the_results": {"notes": ["The mean ε₁ first rises through zero at 10.15 eV, but with an ε₂ of 2.4 that is too damped to count as a plasmon. With such a loss a zero counts only if its width is under a fifth of its energy, and this one's width is more than that energy. The mean ε has no plasmon up to 24 eV.", "The mean ε₂ of the transitions between bands is already over 1 at 0.3 eV, the lowest energy that is looked at, so no onset is given.", "At 633 nm, depending on the polarisation, it reflects 64% along a, 68% along b and 67% along c, a contrast of 4 points.", "The absorption of a small sphere of it in water has no strong, clear peak between 0.5 and 5 eV, but rises to 92 μm² per μm³ by 5 eV. The sphere's plasmon needs ε₁ near −3.5 and a small ε₂."]}, "run_times": {"this_property": ["r²SCAN single point with independent-particle optics (6 atoms, 1,200 k-points, 600-point k-mesh for the optics, 112 bands, k·p interpolation between the k-points, spin-polarised): 3.5 min on 4 vCPUs (AMD EPYC)."]}}